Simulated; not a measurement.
{"formula": "BiAsO4", "space_group": "P2_1/c", "property": "phonon spectrum", "method": {"name": "harmonic phonons by finite displacements in r²SCAN", "program": "The DFT code for the forces and phonopy 4.13 for the interpolation, with our own scripts for the force constants and sums", "known_error": "In our tests of r²SCAN on insulators without moments, the highest optical frequency at Γ, without any longitudinal shift, was typically 1.3% from the measured one (91 crystals) and the entropy at 298 K 1.2% (62), with nine in ten within about 6 and 4%, but one soft polar mode was 30% too low."}, "notes": ["The force constants are from frozen waves at 8 distinct wavevectors, on a superlattice that is at least 13 Å across.", "The LO–TO splitting is from Born charges and ε∞ found by perturbation theory with r²SCAN.", "The optical frequencies at Γ are without the shift of the longitudinal modes.", "The sums over the modes are given whether or not the crystal survives to each temperature, and leave out anharmonicity and thermal expansion.", "An instability between the calculated wavevectors could be missed, as could a weak one to a uniform strain.", "The Debye temperature is that of a Debye spectrum with the same mean frequency, and can lie far from the usual one, which rests on the sound waves.", "The dispersion's lines are in the reciprocal axes of the conventional cell, and run from Γ up to the wave that doubles the primitive cell. A point with * is interpolated, which is least sure for the lowest branches, and can make a real mode imaginary. At ζ = 0 the longitudinal modes have their shift for that direction.", "Wavevectors q are in the reciprocal axes of the conventional cell.", "The vibrations are calculated without spin–orbit coupling, which can shift them with such heavy atoms.", "The remaining notes are on the crystal's structure and ground state.", "With spin–orbit coupling a gap in r²SCAN is usually too narrow, so it needn't be nearer the real one than the gap without."], "structure": {"cell": {"a": 6.744, "b": 7.206, "c": 8.301, "beta": 126.66}, "sites": [["Bi", "4e", 0.1971, 0.1323, 0.2824], ["As", "4e", 0.3137, 0.6636, 0.202], ["O", "4e", 0.1347, 0.6433, 0.6124], ["O", "4e", 0.1629, 0.5035, 0.2372], ["O", "4e", 0.3599, 0.6018, 0.0267], ["O", "4e", 0.3878, 0.2076, 0.1084]], "relaxed_in": "r²SCAN", "starting_structure": "a measured one from the Crystallography Open Database"}, "values": {"has_imaginary_modes": false, "highest_frequency_cm-1": 898, "optical_frequencies_at_gamma_cm-1": [50, 55, 58, 64, 72, 75, 77, 89, 92, 93, 108, 111, 123, 124, 131, 132, 141, 144, 146, 156, 160, 160, 169, 183, 191, 197, 198, 210, 224, 226, 244, 247, 274, 281, 314, 326, 326, 327, 341, 352, 380, 381, 385, 393, 403, 408, 414, 420, 436, 442, 455, 466, 471, 734, 740, 763, 781, 781, 783, 790, 810, 820, 822, 823, 826, 835, 838, 838, 846], "highest_longitudinal_frequency_at_gamma_cm-1": 898, "frequencies_at_zone_boundary_cm-1": {"q = (1/2, 0, 0)": [41, 42, 49, 61, 68, 70, 71, 80, 90, 93, 99, 100, 105, 110, 117, 127, 137, 144, 145, 152, 156, 164, 167, 178, 185, 191, 198, 208, 217, 219, 222, 223, 235, 248, 254, 260, 296, 298, 300, 319, 330, 331, 333, 356, 377, 379, 388, 410, 411, 419, 422, 423, 479, 481, 482, 494, 734, 740, 763, 769, 778, 784, 800, 809, 823, 826, 830, 832, 836, 840, 850, 898], "q = (1/2, 1/2, 1/2)": [42, 42, 55, 55, 66, 66, 76, 76, 100, 100, 105, 105, 111, 111, 117, 117, 127, 127, 144, 144, 157, 157, 173, 173, 190, 190, 199, 199, 206, 206, 221, 221, 243, 243, 265, 265, 296, 296, 329, 329, 338, 338, 344, 344, 392, 392, 392, 392, 413, 413, 413, 413, 477, 477, 492, 492, 736, 736, 768, 768, 800, 800, 800, 800, 823, 823, 831, 831, 834, 834, 877, 877], "q = (1/2, 1/2, 0)": [42, 42, 51, 51, 65, 65, 72, 72, 91, 91, 107, 107, 118, 118, 123, 123, 135, 135, 153, 153, 163, 163, 180, 180, 191, 191, 203, 203, 215, 215, 232, 232, 234, 234, 264, 264, 290, 290, 318, 318, 335, 335, 348, 348, 377, 377, 396, 396, 410, 410, 422, 422, 477, 477, 486, 486, 739, 739, 764, 764, 781, 781, 821, 821, 825, 825, 829, 829, 837, 837, 876, 876], "q = (0, 1/2, 1/2)": [42, 42, 44, 44, 55, 55, 63, 63, 94, 94, 97, 97, 103, 103, 116, 116, 143, 143, 148, 148, 150, 150, 170, 170, 171, 171, 187, 187, 191, 191, 232, 232, 241, 241, 242, 242, 306, 306, 313, 313, 357, 357, 359, 359, 388, 388, 391, 391, 418, 418, 432, 432, 463, 463, 466, 466, 737, 737, 768, 768, 788, 788, 817, 817, 823, 823, 828, 828, 848, 848, 852, 852], "q = (0, 0, 1/2)": [43, 43, 53, 53, 57, 57, 60, 60, 84, 84, 89, 89, 110, 110, 121, 121, 129, 129, 140, 140, 149, 149, 170, 170, 176, 176, 185, 185, 202, 202, 213, 213, 236, 236, 251, 251, 300, 300, 315, 315, 336, 336, 370, 370, 386, 386, 397, 397, 418, 418, 438, 438, 466, 466, 468, 468, 748, 748, 766, 766, 791, 791, 807, 807, 821, 821, 826, 826, 830, 830, 862, 862], "q = (0, 1/2, 0)": [45, 45, 47, 47, 62, 62, 74, 74, 80, 80, 88, 88, 97, 97, 117, 117, 133, 133, 148, 148, 154, 154, 157, 157, 178, 178, 187, 187, 204, 204, 209, 209, 243, 243, 254, 254, 286, 286, 344, 344, 351, 351, 372, 372, 391, 391, 397, 397, 409, 409, 430, 430, 445, 445, 474, 474, 747, 747, 766, 766, 798, 798, 816, 816, 820, 820, 828, 828, 833, 833, 864, 864], "q = (1/2, 0, 1/2)": [48, 48, 56, 56, 63, 63, 77, 77, 90, 90, 104, 104, 114, 114, 120, 120, 134, 134, 138, 138, 142, 142, 176, 176, 189, 189, 199, 199, 210, 210, 215, 215, 241, 241, 263, 263, 306, 306, 324, 324, 327, 327, 346, 346, 388, 388, 396, 396, 412, 412, 419, 419, 479, 479, 495, 495, 743, 743, 775, 775, 783, 783, 794, 794, 825, 825, 828, 828, 834, 834, 877, 877]}, "dispersion_cm-1": {"(ζ, 0, 0)": {"ζ = 0": [0, 0, 0, 50, 55, 64, 68, 72, 75, 77, 89, 93, 96, 108, 111, 123, 124, 131, 133, 144, 146, 155, 155, 160, 169, 183, 191, 195, 198, 210, 223, 224, 228, 244, 247, 274, 281, 319, 326, 326, 327, 341, 353, 380, 381, 385, 403, 404, 408, 420, 436, 442, 448, 466, 471, 500, 734, 740, 763, 781, 783, 783, 790, 810, 820, 822, 823, 826, 838, 838, 846, 896], "ζ = 1/4*": [32, 35, 50, 50, 63, 66, 73, 74, 80, 83, 92, 96, 110, 110, 117, 125, 128, 129, 139, 142, 160, 161, 162, 168, 177, 186, 199, 202, 204, 217, 219, 222, 237, 239, 247, 271, 285, 308, 319, 323, 330, 338, 342, 366, 375, 376, 398, 410, 412, 418, 418, 432, 472, 473, 479, 498, 736, 737, 763, 777, 781, 782, 795, 809, 822, 822, 831, 831, 836, 837, 848, 897], "ζ = 1/2": [41, 42, 49, 61, 68, 70, 71, 80, 90, 93, 99, 100, 105, 110, 117, 127, 137, 144, 145, 152, 156, 164, 167, 178, 185, 191, 198, 208, 217, 219, 222, 223, 235, 248, 254, 260, 296, 298, 300, 319, 330, 331, 333, 356, 377, 379, 388, 410, 411, 419, 422, 423, 479, 481, 482, 494, 734, 740, 763, 769, 778, 784, 800, 809, 823, 826, 830, 832, 836, 840, 850, 898]}, "(0, ζ, 0)": {"ζ = 0": [0, 0, 0, 50, 58, 62, 64, 72, 75, 77, 89, 92, 93, 111, 123, 123, 131, 132, 141, 144, 145, 155, 160, 160, 169, 177, 183, 191, 197, 201, 221, 223, 226, 247, 248, 274, 281, 314, 326, 326, 341, 352, 361, 380, 381, 393, 399, 403, 408, 414, 428, 436, 442, 455, 466, 477, 740, 756, 763, 781, 781, 790, 810, 820, 822, 823, 826, 835, 835, 838, 838, 872], "ζ = 1/4*": [24, 29, 39, 54, 59, 62, 71, 71, 76, 81, 85, 89, 91, 115, 121, 122, 132, 133, 136, 144, 146, 157, 158, 165, 173, 177, 182, 195, 199, 202, 212, 218, 234, 245, 247, 270, 281, 300, 332, 339, 346, 352, 365, 378, 383, 392, 401, 403, 404, 413, 428, 434, 442, 451, 470, 476, 741, 753, 763, 772, 791, 795, 809, 817, 822, 824, 826, 830, 836, 836, 848, 871], "ζ = 1/2": [45, 45, 47, 47, 62, 62, 74, 74, 80, 80, 88, 88, 97, 97, 117, 117, 133, 133, 148, 148, 154, 154, 157, 157, 178, 178, 187, 187, 204, 204, 209, 209, 243, 243, 254, 254, 286, 286, 344, 344, 351, 351, 372, 372, 391, 391, 397, 397, 409, 409, 430, 430, 445, 445, 474, 474, 747, 747, 766, 766, 798, 798, 816, 816, 820, 820, 828, 828, 833, 833, 864, 864]}, "(0, 0, ζ)": {"ζ = 0": [0, 0, 0, 50, 55, 64, 72, 75, 77, 84, 89, 93, 108, 111, 123, 124, 131, 131, 141, 144, 146, 155, 159, 160, 169, 182, 183, 191, 198, 199, 210, 223, 226, 244, 247, 274, 281, 322, 326, 326, 327, 341, 359, 380, 381, 385, 403, 408, 414, 420, 436, 442, 452, 466, 471, 476, 734, 762, 763, 781, 783, 790, 800, 810, 820, 823, 825, 826, 838, 838, 846, 860], "ζ = 1/4*": [22, 30, 51, 51, 54, 61, 65, 68, 77, 78, 94, 95, 105, 114, 116, 123, 126, 135, 143, 145, 147, 150, 158, 165, 176, 180, 182, 192, 196, 205, 209, 223, 228, 230, 255, 265, 290, 311, 317, 324, 331, 342, 361, 376, 383, 387, 395, 406, 417, 419, 435, 442, 458, 467, 470, 472, 738, 758, 761, 779, 785, 791, 804, 807, 819, 821, 825, 827, 834, 835, 853, 862], "ζ = 1/2": [43, 43, 53, 53, 57, 57, 60, 60, 84, 84, 89, 89, 110, 110, 121, 121, 129, 129, 140, 140, 149, 149, 170, 170, 176, 176, 185, 185, 202, 202, 213, 213, 236, 236, 251, 251, 300, 300, 315, 315, 336, 336, 370, 370, 386, 386, 397, 397, 418, 418, 438, 438, 466, 466, 468, 468, 748, 748, 766, 766, 791, 791, 807, 807, 821, 821, 826, 826, 830, 830, 862, 862]}}, "density_of_states": {"bin_width_cm-1": 50, "percent_of_modes": [3, 12, 12, 11, 9, 4, 7, 7, 6, 5, 0, 0, 0, 0, 3, 6, 11, 2]}, "mean_frequency_cm-1": 358, "mean_frequency_by_element_cm-1": {"Bi": 89, "As": 324, "O": 434}, "debye_temperature_of_the_mean_frequency_K": 687, "widest_gap_cm-1": 225, "branch_groups": [{"branches": 36, "range_cm-1": [0, 274], "kinetic_energy_percent": {"O": 47, "Bi": 33, "As": 20}}, {"branches": 20, "range_cm-1": [281, 509], "kinetic_energy_percent": {"O": 86, "As": 13}}, {"branches": 16, "range_cm-1": [734, 898], "kinetic_energy_percent": {"O": 86, "As": 14}}], "zero_point_energy_meV_per_atom": 66.6, "vibrational_free_energy_meV_per_atom": {"50 K": 66, "100 K": 63, "200 K": 51, "298 K": 31, "600 K": -67, "1000 K": -252}, "vibrational_entropy_J_per_K_mol_atoms": {"50 K": 2.7, "100 K": 7.6, "200 K": 16.4, "298 K": 23.3, "600 K": 38.1, "1000 K": 50.1}, "isochoric_heat_capacity_J_per_K_mol_atoms": {"50 K": 4.7, "100 K": 9.7, "200 K": 15.6, "298 K": 18.9, "600 K": 22.9, "1000 K": 24.1}, "isochoric_specific_heat_at_298_K_J_per_g_K": 0.326, "mean_on_site_force_constant_N_per_m": {"Bi": 142, "As": 753, "O": 240}, "rms_displacement_along_one_axis_at_298_K_Å": {"Bi": 0.094, "As": 0.074, "O": 0.105}, "rms_displacement_along_one_axis_at_0_K_Å": {"Bi": 0.034, "As": 0.036, "O": 0.062}, "rms_displacement_by_axis_at_298_K_Å": {"Bi": {"a": 0.09, "b": 0.093, "c": 0.099}, "As": {"a": 0.068, "b": 0.077, "c": 0.073}, "O": {"a": 0.1, "b": 0.109, "c": 0.104}}}, "measured": ["Measured on BiAsO4 (phase not stated): heat capacity 121.12 J/(mol K) (298.15 K).", "Measured on BiAsO4 (phase not stated): standard entropy 168.07 J/(mol K) (298.15 K)."], "ground_state": {"method": "r²SCAN", "program": "dft", "energy_above_hull_meV_per_atom": 0, "magnetic_order": "none"}, "notes_on_the_results": {"notes": ["The zone's boundary is listed only where a wave doubles the cell. The softest mode there has 93% of its kinetic energy on Bi, and moves the atoms mostly along c. Bi moves furthest.", "The remaining notes are on the crystal's structure and ground state.", "Without spin–orbit coupling, a wide gap in r²SCAN of an oxide of Bi is typically within about 10% of the measured edge of absorption."]}, "run_times": {"this_property": ["r²SCAN single point (24 atoms, 48 k-points): 26 s on 4 vCPUs (AMD EPYC).", "r²SCAN single point, 162 runs: from 9 s (24 atoms, 48 k-points) to 1.7 min (48 atoms, 24 k-points) on 16 vCPUs, summing to 92 min.", "r²SCAN DFPT permittivity and Born charges with their ground state (24 atoms, 36 k-points, further k-points of its own for the field's response): 29 s on 16 vCPUs (AMD EPYC).", "phonopy, phonon spectrum and thermal properties from given force constants (24 atoms): 17 s on 4 vCPUs (Intel Xeon).", "phonopy, phonon density of states from given force constants (24 atoms): 5 s on 4 vCPUs (Intel Xeon).", "phonopy, phonon dispersion from given force constants (24 atoms): 2 s on 4 vCPUs (Intel Xeon).", "Together these used 25 vCPU-hours."]}}